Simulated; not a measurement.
{"formula": "ScGaS3", "space_group": "Pnma", "property": "Seebeck coefficient against doping and temperature", "of": {"carriers": "electrons"}, "method": {"name": "Boltzmann equation at a constant relaxation time, on HSE06's bands with spin–orbit coupling, as our own script fitted them to its levels and r²SCAN's", "program": "The DFT code and BoltzTraP2 26.3.1", "known_error": "In our only tests with gaps over 1 eV in r²SCAN, on three oxides and TiCoSb, whose gaps reach 2.2 eV, it fell short of all 14 measured coefficients, typically by a third. Our checks add no k-points between the lines that a note describes, so a value can occasionally be off by several times what they show, above all where many bands cross near an edge, as in a supercell."}, "notes": ["Each mass is that of one parabolic band with as many electrons and the same conductivity or Seebeck coefficient.", "The values without an axis are for grains of all orientations side by side.", "While one sign of carrier conducts, the coefficient depends on how the relaxation time changes with energy, and not on its length. The second set of values has scattering in proportion to the density of states, which in doped crystals missed measurements by more, nearly always falling short, and sometimes had the wrong sign.", "Doping only moves the Fermi level in the static crystal's bands, which is crude at 10²¹ per cm³. Phonon drag and polarons are left out, and whether the crystal can be so doped or so heated isn't calculated.", "The remaining notes are on the crystal's structure and ground state.", "The gap in r²SCAN is typically 20 to 30% too narrow, by our tests."], "caution": "Some of these results are doubtful; see the notes after them.", "values": {"net_doping_per_cm3": [1e+18, 1e+19, 1e+20, 1e+21], "seebeck_coefficient_microvolt_per_K": {"300 K": [-630, -432, -240, -89], "600 K": [-721, -522, -326, -142], "900 K": [-763, -564, -366, -172]}, "seebeck_coefficient_with_scattering_by_density_of_states_microvolt_per_K": {"300 K": [-586, -389, -203, -64], "600 K": [-682, -484, -289, -115], "900 K": [-729, -530, -333, -145]}, "seebeck_coefficient_by_axis_microvolt_per_K": {"a": {"300 K": [-640, -442, -247, -81], "600 K": [-713, -514, -317, -125], "900 K": [-746, -547, -349, -151]}, "b": {"300 K": [-629, -432, -240, -95], "600 K": [-728, -529, -333, -152], "900 K": [-773, -574, -376, -182]}, "c": {"300 K": [-585, -387, -201, null], "600 K": [null, null, null, null], "900 K": [null, null, null, null]}}, "conductivity_over_relaxation_time_1e18_per_ohm_m_s": {"300 K": [0.017, 0.17, 1.7, 17], "600 K": [0.017, 0.17, 1.7, 17], "900 K": [0.017, 0.17, 1.7, 16]}, "conductivity_over_relaxation_time_by_axis_1e18_per_ohm_m_s": {"a": {"300 K": [0.021, 0.21, 2.1, 21], "600 K": [0.021, 0.21, 2.1, 20], "900 K": [0.019, 0.19, 1.9, 18]}, "b": {"300 K": [0.026, 0.26, 2.6, 26], "600 K": [0.026, 0.26, 2.6, 28], "900 K": [0.027, 0.27, 2.7, 28]}, "c": {"300 K": [0.004, 0.039, 0.35, null], "600 K": [null, null, null, null], "900 K": [null, null, null, null]}}, "fermi_level_above_the_conduction_band_bottom_eV": {"300 K": [-0.12, -0.06, 0.0, 0.12], "600 K": [-0.3, -0.19, -0.06, 0.1], "900 K": [-0.5, -0.32, -0.14, 0.08]}, "conductivity_mass_in_electron_masses": {"300 K": [1.6, 1.6, 1.7, 1.7], "600 K": [1.7, 1.7, 1.7, 1.7], "900 K": [1.7, 1.7, 1.7, 1.7]}, "seebeck_mass_in_electron_masses": {"300 K": [2.9, 2.9, 2.9, 3.2], "600 K": [2.9, 2.9, 2.9, 2.8], "900 K": [2.7, 2.7, 2.7, 2.5]}, "highest_power_factor_over_relaxation_time_1e10_W_per_m_K2_s": {"300 K": 13, "600 K": 34, "900 K": 48}, "doping_at_that_power_factor_per_cm3": {"300 K": 1e+21, "600 K": 9e+20, "900 K": 1e+21}, "seebeck_coefficient_at_that_power_factor_microvolt_per_K": {"300 K": -89, "600 K": -148, "900 K": -172}, "with_a_coefficient_of_at_least_100_microvolt_per_K": {"highest_power_factor_over_relaxation_time_1e10_W_per_m_K2_s": {"300 K": 13}, "doping_at_that_power_factor_per_cm3": {"300 K": 8e+20}, "seebeck_coefficient_at_that_power_factor_microvolt_per_K": {"300 K": -101}}, "gap_of_these_bands_eV": 3.01}, "structure": {"cell": {"a": 10.079, "b": 3.709, "c": 12.347}, "sites": [["Sc", "4c", 0.103, 0.25, 0.1149], ["Ga", "4c", 0.2689, 0.25, 0.7997], ["S", "4c", 0.0817, 0.25, 0.9017], ["S", "4c", 0.0995, 0.25, 0.3269], ["S", "4c", 0.2278, 0.25, 0.6181]], "relaxed_in": "r²SCAN", "starting_structure": "a guess, made by putting other elements into another crystal's structure, and relaxing or resizing it with learned potentials"}, "ground_state": {"method": "r²SCAN", "program": "dft", "energy_above_hull_meV_per_atom": 3, "magnetic_order": "none"}, "notes_on_the_results": {"notes": ["The bands are r²SCAN's, corrected by a fit to HSE06's own levels at 38 k-points. Near the edges the fit misses a point that is left out of it by about 3 meV, on average.", "The bands have a gap of 3.01 eV, against a gap of 2.28 eV in r²SCAN with spin–orbit coupling.", "The sums count the calculated bands' states within 1.2 eV of the band edges, with BoltzTraP2's limit on the Fermi function's argument (fd._FD_XMAX) set to 60. For the second set, our script finds the mean squared velocity at each energy in bins of 0.005 meV, on up to eight randomly shifted k-meshes.", "BoltzTraP2 interpolated the bands from 657 k-points that symmetry leaves distinct, and misses further points near the edges by about 2 meV. The crystal's lattice planes lie up to 12.3 Å apart, so each k-point near a band edge was put on a line of 16 across the zone, at right angles to those planes. As a check, the sums were repeated with lines of half as many, and with a Fourier series that is smoother from one line to the next, each time with other random shifts. That changes the given tables of Seebeck coefficients and conductivities by 3% or less, with a coefficient's size taken as at least 86 μV/K and at most 500. Any that it changes by over 5%, or doesn't give, is null, as is an axis's coefficient wherever its conductivity is. So is any mass or power factor that rests on one, or itself changes by over 10%, or whose best doping isn't settled.", "The highest power factor is sought among the dopings of 10¹⁷ to 10²¹ per cm³ that give the coefficient the carriers' own sign, and leave the Fermi level within 0.5 eV of the gap. At 300 and 900 K it is still rising at one of those limits. At 300 K its coefficient is under 100 μV/K in size, so the carriers' own conduction of heat would leave a poor thermoelectric."]}, "run_times": {"this_property": ["r²SCAN+SOC single point with band energies, 6 runs (20 atoms, 20 k-points): from 8 s (bands at 8 k-points) to 71 s (bands at 51 k-points) on 16 vCPUs, summing to 2.8 min.", "Gaussian-process model of a hybrid's correction to the bands, 3 runs: 1 to 3 s each on 4 vCPUs (Intel Xeon), summing to 6 s.", "HSE06+SOC single point with band energies, 4 runs (20 atoms, 12 k-points, light settings): from 53 s (bands at 6 k-points) to 3.6 min (bands at 9 k-points) on 32 vCPUs, summing to 7.9 min.", "r²SCAN+SOC single point with band energies, 6 runs (20 atoms, 20 k-points): from 1.9 min to 5.8 min (both of those: bands at 83 k-points) on 16 vCPUs (Intel Xeon), summing to 17 min.", "BoltzTraP2, band interpolation and Boltzmann transport, 3 runs (20 atoms, 20 bands): from 21 s (346 irreducible k-points) to 35 s (657 irreducible k-points) on 4 vCPUs (AMD EPYC), summing to 83 s.", "Together these used 9.5 vCPU-hours."]}}